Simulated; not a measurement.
{"formula": "Rb3Tb3ZrS8", "space_group": "R-3m", "property": "relaxed structure and formation energy", "method": {"name": "r²SCAN+rVV10", "program": "our DFT code"}, "notes": ["A learned potential took the relaxation's first steps, and DFT finished it. No distortion of lower symmetry was looked for, except any that an order of spins or orbitals brings, so the crystal may be unstable against one.", "The hull is built from a list of measured and predicted phases of these elements, in the same method. Most of those were relaxed by a learned potential and then loosely by DFT, which in a few left the potential's cell as it was.", "A label such as S1 counts that element's sites, in the structure's order.", "Our list of phases has no other structure of this formula, so none was compared.", "Tb is calculated as trivalent, with its 4f electrons held in the core, so their moment and levels are left out. Its PAW file is pslibrary's, regenerated with an added f projector that was set by agreement with VASP.", "Holding 4f in the core leaves false steps in formation energy from one lanthanide to the next. The energy above the hull mostly cancels these steps. A frozen 4f shell overstates the lanthanides' contraction. In our r²SCAN tests against measured cells, insulators' volumes were typically 2% too large with Pr or Nd and 1 to 2% too small with Dy to Tm, against 0.5% too large with Y, La or Lu.", "The gap in r²SCAN+rVV10 is usually too narrow, but the 4f levels that are left out, above all Pr's and Tb's, can really lie inside a wide gap, and make the real one narrower still."], "values": {"formation_energy_eV_per_atom": -2.109, "energy_above_hull_meV_per_atom": 2, "band_gap_eV": 2.14, "gap_is_direct": true, "least_direct_gap_eV": 2.14, "density_g_per_cm3": 4.26, "volume_Å3_per_atom": 28.06, "magnetic_order_without_4f_moments": "none", "dimensions_of_bonding": 3, "is_polar": false, "nearest_neighbours_Å": {"Zr–S": 2.61, "Tb–S": 2.74, "Rb–S": 3.29}, "neighbours": {"Rb": "6 S (2 at 3.29 and 4 at 3.30 Å)", "Tb": "6 S (2 at 2.74 and 4 at 2.76 Å) [TbS₆ octahedron, angles 82 to 98°]", "Zr": "6 S at 2.61 Å [ZrS₆ octahedron]", "S1": "3 Tb at 2.74 Å and 3 Rb at 3.29 Å", "S2": "1 Zr at 2.61 Å, 2 Tb at 2.76 Å and 2 Rb at 3.30 Å"}, "shortest_distances_of_other_pairs_Å": {"Rb–Rb": 3.96, "Tb–Tb": 3.96, "Tb–Zr": 3.96}, "lowest_mixture_of_other_formulas": [{"formula": "Rb2Tb2ZrS6", "space_group": "C2/m", "share_of_atoms": 0.733, "formation_energy_eV_per_atom": -2.086, "structure_is_from": "Alexandria"}, {"formula": "RbTbS2", "space_group": "R-3m", "share_of_atoms": 0.267, "formation_energy_eV_per_atom": -2.179, "structure_is_from": "the Materials Project"}], "energy_above_that_mixture_meV_per_atom": 2}, "structure": {"cell": {"a": 7.926, "c": 23.209}, "sites": [["Rb", "9d", 0.5, 0, 0.5], ["Tb", "9e", 0.5, 0, 0], ["Zr", "3a", 0, 0, 0], ["S", "6c", 0, 0, 0.2687], ["S", "18h", 0.1581, 0.8419, 0.0622]], "relaxed_in": "r²SCAN+rVV10", "before_relaxation": {"source": "a calculated one from the Alexandria database", "space_group": "R-3m", "cell": {"a": 7.996, "c": 23.51}, "sites": [["Rb", "9d", 0.5, 0, 0.5], ["Tb", "9e", 0.5, 0, 0], ["Zr", "3a", 0, 0, 0], ["S", "6c", 0, 0, 0.2694], ["S", "18h", 0.158, 0.842, 0.0615]]}}, "notes_on_the_results": {"notes": ["Through its 6 S, Tb shares edges with 4 Tb and 2 Zr. Through its 6 S, Zr shares edges with 6 Tb. That count leaves out Rb.", "The formation energy is relative to bcc Rb, hcp Tb (taken without spin, though weak 5d moments would lower that metal by about 20 meV per atom in r²SCAN with 4f frozen), ω-Zr (lower in r²SCAN+rVV10 than its usual form) and orthorhombic S₈.", "The relaxed crystal is itself among the listed phases, one from Alexandria.", "No moments survive from a start with parallel spins.", "The band gap is direct, at Γ."], "on_the_method": {"known_error": "On compounds with a large volume per atom in our tests, it missed measured formation enthalpies by 0.06 eV per atom and volumes by 1.7% on average. Its competing phases and elements may have used any of our builds. Put on one zero, their energies agreed within 0.13 meV per atom in nine of ten, but about one magnetic run in fifty ended in another state."}}, "run_times": {"relaxation_and_ground_state": ["The learned potential PET-OMat, first guess at the structure, which DFT may not use (15 atoms): 10 s on 4 vCPUs (AMD EPYC).", "Our DFT code, r²SCAN+rVV10 single point, 2 runs (15 atoms): 20 s (25 k-points, spin-polarised) and 33 s (100 k-points) on 4 vCPUs (Intel Xeon).", "Our DFT code, r²SCAN+rVV10 relaxation (15 atoms, 25 k-points, 4 steps): 19 s on 4 vCPUs (Intel Xeon).", "Our DFT code, r²SCAN+rVV10 single point with band energies (15 atoms, 25 k-points, bands at 38 k-points): 11 s on 16 vCPUs (Intel Xeon).", "Our DFT code, r²SCAN+rVV10 single point with band energies (15 atoms, 25 k-points, bands at 3 k-points): 17 s on 4 vCPUs (Intel Xeon).", "Together these used 9.5 vCPU-minutes."]}}